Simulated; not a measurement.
{"formula": "K2BiInS4", "space_group": "P2/m", "property": "refractive index and optical absorption", "method": {"name": "r²SCAN+rVV10 by independent particles, moved to HSE06's gap, without excitons, local fields, phonons or spin–orbit coupling", "program": "dft", "known_error": "In our tests on 54 crystals with direct gaps over 1.2 eV, it missed the refractive index measured below the gap by 3% on average, while Abbe numbers were about a quarter too high, and absorption near the edge was often only half the measured."}, "notes": ["If p, d or f levels of Bi form a band edge, spin–orbit coupling mixes them, which can shrink the spread between polarisations.", "The onsets share the error of HSE06's gap. In our tests on 150 semiconductors to which it gave 1 to 4 eV, HSE06 missed the measured gap by 0.3 eV on average, and was up to about 1 eV too narrow in ionic ones.", "Coordinates of k are in the reciprocal axes of the conventional cell."], "caution": "Some of these results are doubtful; see the notes after them.", "values": {"refractive_index_at_long_wavelengths": 2.52, "electronic_permittivity": 6.33, "refractive_index_at_589_nm": 2.71, "refractive_index_at_589_nm_by_polarisation": {"perpendicular to the ab plane": 2.54, "along b": 2.78, "along a": 2.81}, "birefringence_at_long_wavelengths": 0.204, "birefringence_at_589_nm": 0.276, "abbe_number": null, "onset_of_direct_absorption_at_1_per_μm_eV": 2.88, "onset_above_band_gap_eV": 0.74, "onset_of_direct_absorption_at_10_per_μm_eV": 3.31, "direct_absorption_at_589_nm_per_μm": 0, "efficiency_of_an_ideal_solar_cell_0.5_μm_thick_by_direct_absorption_percent": 4.1}, "structure": {"cell": {"a": 6.962, "b": 3.989, "c": 7.642, "beta": 107.45}, "sites": [["K", "1a", 0, 0, 0], ["K", "1e", 0.5, 0.5, 0], ["Bi", "1f", 0, 0.5, 0.5], ["In", "1g", 0.5, 0, 0.5], ["S", "2m", 0.2518, 0, 0.7089], ["S", "2n", 0.2805, 0.5, 0.2994]], "relaxed_in": "r²SCAN+rVV10", "starting_structure": "a calculated one from the Alexandria database"}, "ground_state": {"method": "r²SCAN+rVV10", "program": "dft", "energy_above_hull_meV_per_atom": 22, "magnetic_order": "none"}, "notes_on_the_results": {"notes": ["Every transition is moved up by 0.44 eV, which makes the least direct gap 2.84 eV, as in HSE06. The band gap in HSE06 is 2.14 eV, and without phonons nothing is absorbed between the two.", "The transition across r²SCAN+rVV10's least direct gap, at the zone-boundary point k = (0.5, 0, 0), is allowed: its Kane energy 2|p|²/m is 1.00 eV, as a mean over polarisations.", "Some polarisation reaches 1 per μm at 2.84 eV, and at 3.11 eV all of them do, a spread of 0.27 eV. The first polarisation lies nearly perpendicular to the bc plane and the last nearly perpendicular to the ab plane, 86° apart.", "Up to 10 eV, the mean ε₂, smoothed by 0.1 eV, has peaks of 13 at 4.5 eV and 5.7 at 7.6 eV.", "The mean index rises by 0.1818 from 656 to 486 nm, for an Abbe number of 9.4, which doesn't count, since with phonons the crystal would absorb some of that light across its indirect gap.", "Sunlight (AM1.5G) offers 11.8 mA/cm² above the band gap of 2.14 eV, of which a film 500 nm thick on a mirror, with no reflection at its front, absorbs 2.5 by direct transitions. With only the radiative loss of a perfect absorber with that gap, a film's efficiency would be 4.1%. With so indirect a gap a real film also absorbs with a phonon's help, as silicon does, and could be far more efficient.", "Spin–orbit coupling, which is left out, narrows the least direct gap by 0.44 eV, and may move the onsets by as much. A solar cell's efficiency could be far from this one.", "The remaining notes are on the crystal's structure and ground state.", "Spin–orbit coupling narrows the gap in r²SCAN+rVV10 little, if at all. In our tests on such compounds of Pb, Bi or Po, that gap was typically 20 to 30% narrower than HSE06's, which may itself be too wide."]}, "run_times": {"this_property": ["HSE06 single point with band energies (8 atoms, 50 k-points, bands at 8 k-points): 24 s on 16 vCPUs (Intel Xeon).", "r²SCAN+rVV10 single point with independent-particle optics (8 atoms, 80 k-points, 73 bands, k·p interpolation between the k-points): 56 s on 4 vCPUs (Intel Xeon).", "r²SCAN+rVV10 single point with independent-particle optics (8 atoms, 80 k-points, 1 k-point for the optics, 15 empty bands): 30 s on 4 vCPUs (Intel Xeon).", "Together these used 12 vCPU-minutes."]}}